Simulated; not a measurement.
{"formula": "YAm3Ti4O12", "space_group": "P1", "property": "electric field gradients and quadrupole couplings", "method": {"name": "r²SCAN+U (U = 1.4 eV on Ti)", "program": "dft", "known_error": "In our tests on 74 crystals, none a known magnet or with a U, 83 quadrupole couplings lay typically 10% from the measured ones, but small ones can be far off, and in four salts with nearly degenerate d orbitals Fe's Mössbauer splittings were mostly 1.6 to 3 times too large."}, "notes": ["The gradients are for atoms at rest. Vzz is the tensor's principal value of largest size. A coupling is the size of eQVzz/h, for the isotope's tabulated quadrupole moment Q (Stone, IAEA, INDC(NDS)-0833, 2021). A site's number counts its element's sites in the structure's order.", "Spin–orbit coupling is left out, which can move the gradients at and beside Am. In our tests it moved some heavy elements' by next to nothing, and Bi's in Bi₂Se₃ by over half.", "The gradients are those of the magnetic state, whose order, uneven filling of the orbitals or slight distortion can give a site a gradient or an asymmetry that the structure's symmetry forbids. Where it makes a site's atoms differ, the largest is given. An NQR line leaves out the hyperfine field of that order, which would split it.", "The remaining notes are on the crystal's structure and ground state.", "Nearly all the compounds of Am from which the hull is built are copies of like elements' compounds, so a missing competing phase is likelier than usual.", "A partly filled 5f shell has several states in r²SCAN, and a calculation can end in one that is up to 0.1 eV per atom above the lowest, with another gap and another ranking of the magnetic orders. An order of the 5f electrons can distort a crystal far more here than it really does: in our tests it strained a cubic one by 3.5%. In our tests against measurement, r²SCAN bound trivalent americium too weakly, by about 0.8 eV for each Am atom, and tetravalent by 0.4. So it can make americium divalent where it really isn't.", "The ground state's moments on americium are the spins alone, without the orbital moments that spin–orbit coupling brings. In trivalent americium, the usual kind, the orbital moment cancels the spin, so americium may really have no moment.", "r²SCAN puts the filled 5f levels of americium too high and the empty ones too low, which can close a gap, and then makes its magnetic order unreliable.", "r²SCAN+U can choose the wrong magnetic order, or give one to a crystal that really has none."], "caution": "Some of these results are doubtful; see the notes after them.", "values": {"sites": {"Y": {"Vzz_1e21_V_per_m2": -5.94, "asymmetry": 0.23}, "Am1": {"Vzz_1e21_V_per_m2": null}, "Am2": {"Vzz_1e21_V_per_m2": null}, "Am3": {"Vzz_1e21_V_per_m2": null}, "Ti1": {"Vzz_1e21_V_per_m2": -2.31, "asymmetry": 0.51, "Vzz_axis": "at 28° to its shortest bond (to O)", "isotope": "49Ti", "quadrupole_coupling_size_MHz": 13.8, "highest_NQR_line_MHz": 2.88}, "Ti2": {"Vzz_1e21_V_per_m2": -1.93, "asymmetry": 0.12, "Vzz_axis": "at 40° to its shortest bond (to O)", "isotope": "49Ti", "quadrupole_coupling_size_MHz": 11.5, "highest_NQR_line_MHz": 2.47}, "Ti3": {"Vzz_1e21_V_per_m2": -6.87, "asymmetry": 0.14, "Vzz_axis": "at 53° to its shortest bond (to O)", "isotope": "49Ti", "quadrupole_coupling_size_MHz": 41.0, "highest_NQR_line_MHz": 8.77}, "Ti4": {"Vzz_1e21_V_per_m2": -3.07, "asymmetry": 0.11, "Vzz_axis": "at 32° to its shortest bond (to O)", "isotope": "49Ti", "quadrupole_coupling_size_MHz": 18.3, "highest_NQR_line_MHz": 3.93}, "O1": {"Vzz_1e21_V_per_m2": 1.94, "asymmetry": 0.9, "isotope": "17O", "quadrupole_coupling_size_MHz": 1.2, "highest_NQR_line_MHz": 0.324}, "O2": {"Vzz_1e21_V_per_m2": -1.63, "asymmetry": 0.53, "isotope": "17O", "quadrupole_coupling_size_MHz": 1.01, "highest_NQR_line_MHz": 0.288}, "O3": {"Vzz_1e21_V_per_m2": -1.75, "asymmetry": 0.71, "isotope": "17O", "quadrupole_coupling_size_MHz": 1.08, "highest_NQR_line_MHz": 0.3}, "O4": {"Vzz_1e21_V_per_m2": -1.55, "asymmetry": 0.45, "isotope": "17O", "quadrupole_coupling_size_MHz": 0.958, "highest_NQR_line_MHz": 0.277}, "O5": {"Vzz_1e21_V_per_m2": -1.98, "asymmetry": 0.43, "isotope": "17O", "quadrupole_coupling_size_MHz": 1.23, "highest_NQR_line_MHz": 0.356}, "O6": {"Vzz_1e21_V_per_m2": 0.86, "asymmetry": 0.96, "isotope": "17O", "quadrupole_coupling_size_MHz": 0.532, "highest_NQR_line_MHz": 0.142}, "O7": {"Vzz_1e21_V_per_m2": -1.04, "asymmetry": 0.42, "isotope": "17O", "quadrupole_coupling_size_MHz": 0.644, "highest_NQR_line_MHz": 0.187}, "O8": {"Vzz_1e21_V_per_m2": -1.64, "asymmetry": 0.15, "isotope": "17O", "quadrupole_coupling_size_MHz": 1.01, "highest_NQR_line_MHz": 0.302}, "O9": {"Vzz_1e21_V_per_m2": -1.78, "asymmetry": 0.34, "isotope": "17O", "quadrupole_coupling_size_MHz": 1.1, "highest_NQR_line_MHz": 0.323}, "O10": {"Vzz_1e21_V_per_m2": 1.44, "asymmetry": 0.63, "isotope": "17O", "quadrupole_coupling_size_MHz": 0.894, "highest_NQR_line_MHz": 0.251}, "O11": {"Vzz_1e21_V_per_m2": 1.19, "asymmetry": 0.44, "isotope": "17O", "quadrupole_coupling_size_MHz": 0.739, "highest_NQR_line_MHz": 0.214}, "O12": {"Vzz_1e21_V_per_m2": 1.38, "asymmetry": 0.72, "isotope": "17O", "quadrupole_coupling_size_MHz": 0.852, "highest_NQR_line_MHz": 0.236}}}, "structure": {"cell": {"a": 5.497, "b": 5.563, "c": 7.778, "alpha": 90.19, "beta": 90, "gamma": 90.02}, "sites": [["Y", "1a", 0, 0, 0], ["Am", "1a", 0.021, 0.8913, 0.4979], ["Am", "1a", 0.4944, 0.3818, 0.4974], ["Am", "1a", 0.5203, 0.4923, 0.9961], ["Ti", "1a", 0.0107, 0.4421, 0.2477], ["Ti", "1a", 0.0117, 0.4419, 0.7476], ["Ti", "1a", 0.5095, 0.9376, 0.2459], ["Ti", "1a", 0.5103, 0.9378, 0.7483], ["O", "1a", 0.0868, 0.4083, 0.9966], ["O", "1a", 0.2108, 0.1497, 0.2808], ["O", "1a", 0.2204, 0.1537, 0.711], ["O", "1a", 0.2974, 0.6435, 0.2878], ["O", "1a", 0.2973, 0.6489, 0.7073], ["O", "1a", 0.4051, 0.9283, 0.9935], ["O", "1a", 0.5829, 0.9404, 0.5018], ["O", "1a", 0.7308, 0.2235, 0.1982], ["O", "1a", 0.7325, 0.2178, 0.7965], ["O", "1a", 0.8103, 0.7351, 0.8031], ["O", "1a", 0.8163, 0.7361, 0.1932], ["O", "1a", 0.9298, 0.4512, 0.4983]], "relaxed_in": "r²SCAN+U (U = 1.4 eV on Ti)", "starting_structure": "a guess, made by putting other elements into another crystal's structure, with its cell estimated from like compounds, by learned potentials and a fit to DFT's volumes"}, "ground_state": {"method": "r²SCAN+U", "program": "dft", "energy_above_hull_meV_per_atom": 16, "magnetic_order": "ferrimagnetic", "kind_of_order_is_decided_in_this_method": false}, "notes_on_the_results": {"notes": ["In 10²¹ V/m², Vzz comes out as −20.1 (asymmetry 0.46) at Am1, −23.0 (asymmetry 0.13) at Am2 and −24.2 (asymmetry 0.02) at Am3. That isn't given as a value, since the f shell may be partly filled, and this calculation can't be relied on for which of its orbitals are filled.", "At Y, O1, O2, O3, O4, O5, O6, O7, O8, O9, O10, O11 and O12, a coarser mesh of k-points may change the gradient by up to a quarter, or by 0.04 × 10²¹ V/m² where it is small.", "Where the asymmetry is near 1, Vzz's sign and axis say little.", "The remaining notes are on the crystal's structure and ground state.", "The crystal's relaxation began in space group Pm with 20 atoms in the primitive cell, and didn't keep that symmetry.", "The magnetic order is undecided, since the lowest states are too close to rank with confidence.", "The electrons with a U may settle in several states, and this is the lowest that a search found in this cell.", "The crystal comes out as a metal with its U, which suits insulators: a U favours moments, and an order of charges or orbitals that would open a gap can be missed.", "Spin–orbit coupling takes the ground state's density of states at the Fermi level from 0.07 to 0.46 per eV per atom."]}, "run_times": {"this_property": ["r²SCAN+U single point with electric field gradients, 2 runs (20 atoms, spin-polarised): 11 min (378 k-points) and 19 min (768 k-points) on 16 vCPUs (Intel Xeon)."]}}